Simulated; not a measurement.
{"formula": "SrCaS2", "space_group": "P6_3/mmc", "property": "electric field gradients and quadrupole couplings", "method": {"name": "r²SCAN+rVV10", "program": "dft", "known_error": "In our tests on 74 crystals, 83 quadrupole couplings of various elements lay typically 10% from the measured ones, and within 25% four times in five, though small ones can be far off."}, "notes": ["The gradients are for atoms at rest. Vzz is the tensor's principal value of largest size. A coupling is the size of eQVzz/h, for the isotope's tabulated quadrupole moment Q (Stone, IAEA, INDC(NDS)-0833, 2021).", "The remaining notes are on the crystal's structure and ground state.", "The gap in r²SCAN+rVV10 is typically 20 to 30% too narrow, by our tests."], "caution": "The crystal's structure or ground state is in some doubt; see the notes after the results.", "values": {"sites": {"Sr": {"Vzz_1e21_V_per_m2": -4.4, "asymmetry": 0.0, "isotope": "87Sr", "quadrupole_coupling_size_MHz": 32.4, "highest_NQR_line_MHz": 5.41}, "Ca": {"Vzz_1e21_V_per_m2": 0.24, "asymmetry": 0.0, "isotope": "43Ca", "quadrupole_coupling_size_MHz": 0.237, "highest_NQR_line_MHz": 0.051}, "S": {"Vzz_1e21_V_per_m2": -0.66, "asymmetry": 0.0, "Vzz_axis": "along c", "isotope": "33S", "quadrupole_coupling_size_MHz": 1.11, "highest_NQR_line_MHz": 0.556}}}, "structure": {"cell": {"a": 4.08, "c": 13.842}, "sites": [["Sr", "2c", "1/3", "2/3", 0.25], ["Ca", "2a", 0, 0, 0], ["S", "4f", "1/3", "2/3", 0.6166]], "relaxed_in": "r²SCAN+rVV10", "starting_structure": "a calculated one from the Alexandria database"}, "ground_state": {"method": "r²SCAN+rVV10", "program": "dft", "energy_above_hull_meV_per_atom": 63, "magnetic_order": "none"}, "notes_on_the_results": {"notes": ["By Löwdin's projections, S's p orbital along the axis of Vzz holds 1.64 electrons, and the two across it 1.63 each on average. These counts move charge from anions to cations, so they compare only between sites with like neighbours, and to about 0.03 electron. In our tests an imbalance of under 0.2 electron followed the gradient poorly.", "The remaining notes are on the crystal's structure and ground state.", "Another structure of this formula, one from Alexandria in space group R-3m, lies 50 meV per atom below the crystal."]}, "run_times": {"this_property": ["r²SCAN+rVV10 single point with electric field gradients (8 atoms, 243 k-points): 16 s on 4 vCPUs (Intel Xeon).", "r²SCAN+rVV10 single point (8 atoms, 243 k-points): 9 s on 4 vCPUs (Intel Xeon).", "Together these used 1.7 vCPU-minutes."]}}